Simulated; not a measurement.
{"formula": "Zr5ZnAl4", "space_group": "P4/mmm", "property": "magnetic ground state among collinear orders", "method": {"name": "r²SCAN", "program": "dft", "known_error": "On metals with no moment on V to Ni or in an f shell in our tests, it told rightly whether a magnet has a net moment or is an antiferromagnet in 4 of 7, gave moments to 7 of 18 that have no magnetic order, and made weak magnets' moments several times too large. Its competing phases and elements may have used any of our builds. Put on one zero, their energies agreed within 0.13 meV per atom in nine of ten, but about one magnetic run in fifty ended in another state."}, "notes": ["The moments are spins alone, and a site's is that within a sphere whose radius is about 0.4 of its atom's shortest bond.", "A label such as Zr3 counts that element's sites, in the structure's order.", "The polarisation is averaged over about 0.1 eV."], "caution": "Some of these results are doubtful; see the notes after them.", "values": {"magnetic_order": "ferromagnetic", "kind_of_order_is_decided_in_this_method": false, "net_moment_μB_per_formula_unit": 0.45, "magnetisation_T": 0.028, "site_moments_μB": {"Zr3": 0.11}, "spin_polarisation_at_fermi_level_percent": 2, "list_of_orders": [{"order": "parallel spins", "energy_meV_per_magnetic_atom": 0}, {"order": "no moments", "energy_meV_per_magnetic_atom": 0.4}]}, "structure": {"cell": {"a": 3.04, "c": 20.605}, "sites": [["Zr", "1a", 0, 0, 0], ["Zr", "2g", 0, 0, 0.203], ["Zr", "2g", 0, 0, 0.4038], ["Zn", "1d", 0.5, 0.5, 0.5], ["Al", "2h", 0.5, 0.5, 0.1014], ["Al", "2h", 0.5, 0.5, 0.3038]], "relaxed_in": "r²SCAN", "starting_structure": "a calculated one from the Alexandria database"}, "ground_state": {"method": "r²SCAN", "program": "dft", "energy_above_hull_meV_per_atom": 75}, "notes_on_the_results": {"notes": ["By their coarse meshes of k-points, the list's energies can be several meV off.", "The magnetic order is undecided, since the lowest states are too close to rank with confidence. One of them has no moments, and the values are for another. DFT often gives a metal weak moments that the real one lacks, so this one's may not be real.", "This is the lowest state found from eight collinear starts. The list's distances and energies, per magnetic atom, are from rougher runs with fewer k-points, on the structure relaxed from parallel spins. With the two compared states relaxed and with the full k-points, the best other state lies 2.5 meV per magnetic atom higher. The atoms that count as magnetic here are 2/5 of the Zr."]}}